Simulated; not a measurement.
{"formula": "Ag2CdGeTe2Se2", "space_group": "C2", "property": "point defect", "of": {"defect": "Sr on Ag's site"}, "method": {"name": "r²SCAN+rVV10 supercell at one k-point, searched from several starting structures in PBEsol, corrected for its size, and set against HSE06's band edges", "program": "VASP 6.6.1, with our DFT code for the band edges and the permittivity, and pydefect 0.10.1 for the correction"}, "notes": ["Only the nearest neighbours are listed, so longer bonds may be left out.", "The remaining notes are on the crystal's structure and ground state.", "The ground state's two gaps alone don't show whether spin–orbit coupling has inverted the bands.", "r²SCAN+rVV10 puts Cu's and Ag's filled d levels too high, so such a compound's gap is typically 0.6 to 1.1 eV too narrow, and can close.", "With spin–orbit coupling a gap in r²SCAN+rVV10 is usually too narrow, unless the bands are inverted, so it needn't be nearer the real one than the gap without."], "caution": "Some of these results are doubtful; see the notes after them.", "values": {"host_band_gap_eV": 0.8, "stable_charges": [1, 0], "transition_levels": [{"charges": "+1/0", "above_valence_band_eV": 0.79, "below_conduction_band_eV": 0.01, "kind": "shallow donor"}], "formation_energy_with_fermi_level_at_valence_band_top_eV": {"+1": 1.01, "0": 1.79, "-1": 2.99}, "formation_energy_with_fermi_level_in_mid_gap_eV": 1.41, "growth_for_these_energies": {"favours_the_defect": "most", "chemical_potentials_from_elements_at_0_K_eV": {"Sr": -4.57, "Ag": -0.12}, "in_equilibrium_with": ["the phases into which the crystal would decompose, in its place", "elemental Te", "solid GeTe from Alexandria", "solid Ag₈GeTe₆ (structure by analogy)", "solid Cd₂GeSe₄ (structure by analogy)", "solid CdSe from the Materials Project", "solid SrCdGeSe₄ (structure by analogy)"]}}, "structure": {"cell": {"a": 13.625, "b": 6.096, "c": 6.067, "beta": 115.02}, "sites": [["Ag", "4c", 0.2481, 0, 0.2837], ["Cd", "2a", 0, 0.5347, 0], ["Ge", "2b", 0, 0.0522, 0.5], ["Te", "4c", 0.1307, 0.7986, 0.8459], ["Se", "4c", 0.114, 0.2608, 0.3693]], "relaxed_in": "r²SCAN+rVV10", "starting_structure": "a calculated one from the Open Quantum Materials Database"}, "ground_state": {"method": "r²SCAN+rVV10", "program": "our DFT code", "energy_above_hull_meV_per_atom": 34, "magnetic_order": "none"}, "notes_on_the_results": {"notes": ["Charges from +1 to −1 were calculated, in a supercell of 48 atoms whose images lie 11.5 Å apart. There, at one mean-value k-point, away from Γ, VASP relaxed 13 defect structures with PBEsol, and then, with r²SCAN+rVV10, the best at each charge that the defect held. A relaxation stops, often at its first step in the second functional, once it is predicted to gain under 4 meV more in the first or 8 meV in the second, and that gain is counted. One that runs out of steps may have up to 50 meV left. The size correction (after Kumagai and Oba) uses a static permittivity of 11.1 to 12.1 by axis, from our DFT code's perturbation theory with r²SCAN. That functional gives this crystal a direct gap of only 0.35 eV, so the permittivity is a rough one, from a coarse k-mesh that avoids the points of high symmetry.", "Aligned by the mean electrostatic potential, HSE06's valence-band top lies 0.31 eV below r²SCAN+rVV10's, and its conduction-band bottom 0.18 eV above r²SCAN+rVV10's, whose gap is 0.31 eV with the supercell's settings. These values leave out spin–orbit coupling, which narrows the ground state's gap by 0.11 eV. Unless it is said below, a deep level stays put while those edges move, so its depth changes by that edge's shift.", "The level (+1/0) is shallow: no deeper state of its electron was found by a search that began in PBEsol, and a hydrogen-like model with a calculated band mass of 0.11 free-electron masses binds it by roughly 0.011 eV. No negative state was found to be stable in the gap (though the crossing (+1/−1) lies only 0.19 eV inside the conduction band).", "At a charge of +1, it has 2 Se at 2.92 Å, 3 Te at 3.19 to 3.62 Å and 1 Ag at 3.42 Å, where Ag had 2 Se at 2.60 to 2.63 Å and 2 Te at 2.74 to 2.79 Å, and lies 0.8 Å off the site.", "At a charge of −1 it or the atoms near it can rearrange, but the best such structure that was found misses being stable by 0.40 eV where it comes nearest: it has 3 Se at 2.93 to 3.13 Å, 3 Te at 3.21 to 3.57 Å, 1 Ag at 3.30 Å, 1 Cd at 3.53 Å and 1 Ge at 3.57 Å, where Ag had 2 Se at 2.60 to 2.63 Å and 2 Te at 2.74 to 2.79 Å, and lies 1.1 Å off the site, and one Se atom has moved 0.8 Å towards the defect's site.", "These energies put the crystal 34 meV per atom above its competing phases of other formulas, so it is taken as level with them, which narrows the chemical potentials' range or fixes them."], "on_the_method": {"known_error": "Twenty donors' levels were 0.15 eV from measured ones on average, but the seven deeper than 0.1 eV were 0.4 off and the worst 1.4; formation energies were 0.5 eV off for Schottky and Frenkel pairs, nearly all in halides, and a like calculation of neutral oxygen vacancies was 0.8 eV off."}}, "run_times": {"this_property": ["Our DFT code, r²SCAN single point, 2 runs (8 atoms): 8 s (48 k-points) and 28 s (180 k-points) on 4 vCPUs (Intel Xeon 6975P-C).", "Our DFT code, r²SCAN single point with band energies, 2 runs (8 atoms, 96 k-points): 15 s (bands at 5 k-points) and 68 s (bands at 185 k-points) on 4 vCPUs (Intel Xeon 6975P-C).", "Our DFT code, HSE06 single point with band energies (8 atoms, 75 k-points, bands at 2 k-points): 2.5 min on 16 vCPUs (AMD EPYC).", "Our DFT code, HSE06 single point (8 atoms, 75 k-points): 2.0 min on 16 vCPUs (AMD EPYC).", "Our DFT code, r²SCAN single point with band energies (8 atoms, 75 k-points, bands at 4 k-points): 16 s on 4 vCPUs (AMD EPYC).", "Our DFT code, r²SCAN DFPT permittivity and Born charges with their ground state (8 atoms, 32 k-points): 2.2 min on 16 vCPUs (AMD EPYC).", "Our DFT code, r²SCAN DFPT Γ-point phonons with their ground state (8 atoms, 32 k-points): 26 s on 16 vCPUs (AMD EPYC).", "pydefect, finite-size charge corrections, 12 runs: 2 to 3 s each on 4 vCPUs (AMD EPYC), summing to 27 s.", "Its runs, timed or not, include those on the perfect crystal, and any on an element, but not those behind its hull of competing phases."]}}